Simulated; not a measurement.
{"formula": "CuWO4", "space_group": "P-1", "property": "the paramagnet's gap, local moment and mass enhancement, from its frontier d bands alone", "method": {"name": "DMFT on the frontier bands, starting from the crystal as relaxed in r²SCAN", "program": "w2dynamics 1.1.5; Quantum ESPRESSO 7.5; our DFT code; TRIQS 4.0.2", "settings": {"bands": "r2scan", "kelvin": 600}, "run_in": "r²SCAN+DMFT on the frontier bands at 600 K", "by_quantity": ["band gap: r²SCAN+DMFT on the frontier bands at 600 K, paramagnetic"], "in_general": "Dynamical mean-field theory, by quantum Monte Carlo without magnetic order, on only the r²SCAN d bands at the Fermi level, which must stand apart. U and J come from the constrained RPA, raised by 15% (PBEsol's by 30%) where only some d orbitals count. Only density–density terms are kept. Correlations between atoms, spin–orbit coupling and other bands, which may narrow a gap, are left out. Quantum ESPRESSO gives the bands, our DFT code U and J, w2dynamics the impurity's solution, and TRIQS the lattice sums. Our own scripts choose the bands, run the loop, fit the self-energy, and derive gaps, masses and γ.", "caveats": ["The gap is found from a self-energy that is continued from imaginary frequencies, so gaps that differ by under about 0.4 eV may differ only by noise.", "Whether and by how much the calculated U and J are raised was chosen here to suit measured gaps and heat capacities, perhaps including this crystal's."]}, "caution": "Some of these results are doubtful; see the notes after them.", "structure": {"cell": {"a": 4.72, "b": 4.874, "c": 5.874, "alpha": 87.78, "beta": 82.03, "gamma": 86.96}, "sites": [["Cu", "2i", 0.0065, 0.2476, 0.3447], ["W", "2i", 0.4779, 0.2551, 0.8279], ["O", "2i", 0.2348, 0.9036, 0.3806], ["O", "2i", 0.2491, 0.4297, 0.649], ["O", "2i", 0.2832, 0.9485, 0.911], ["O", "2i", 0.2858, 0.4289, 0.1206]], "relaxed_in": "r²SCAN", "starting_structure": "a measured one from the Crystallography Open Database"}, "values": {"paramagnet's_state_by_DMFT_on_the_frontier_bands_(insulator_semimetal_bad_metal_damped_metal_or_Fermi_liquid)": "insulator", "paramagnet's_gap_by_DMFT_on_the_frontier_bands_in_eV": 2.0, "gap_clear_of_the_other_bands_in_DMFT_on_the_frontier_bands": false, "mass_enhancement_by_DMFT_on_the_frontier_bands": null, "electronic_heat_capacity_coefficient_γ_by_DMFT_on_the_frontier_bands_per_formula_unit_in_mJ/(mol_K²)": null, "paramagnet's_lasting_local_moment_along_one_axis_by_DMFT_on_the_frontier_bands_in_μB": 1.0, "instantaneous_local_moment_along_one_axis_by_DMFT_on_the_frontier_bands_in_μB": 1.0}, "notes_on_the_results": {"notes": ["DMFT of the paramagnet at 600 K, by w2dynamics and TRIQS on Cu's dx²−y² bands alone, which in Quantum ESPRESSO's r²SCAN (with PBEsol's pseudopotentials) without spin are 0.94 eV wide and hold 1 electron in one orbital on each Cu. U = 2.7 eV comes from the constrained RPA, by our DFT code, whose 2.4 eV is raised by 15%, since it screens too much. That raise was chosen to suit known oxides, and near a Mott transition it decides whether there is a gap.", "The paramagnet is an insulator, with a gap of 2.0 eV, where the bands have none. That counts these bands alone. In r²SCAN the nearest others lie 0.5 eV below the Fermi level and 2.7 eV above it, so some may fall within the gap and narrow it.", "The number of electrons on each Cu fluctuates by ±0.09.", "Its moment is 1.00 μB at any instant, as a root mean square along one axis, and 0.99 μB of that lasts rather than being screened. The states peak at roughly −1.2 and +1.4 eV from the middle of the gap. The gap is found from a self-energy that is continued from imaginary frequencies, so gaps that differ by under about 0.4 eV may differ only by noise."], "on_the_method": {"caveats": ["The paramagnet is an insulator, with a gap of 2.0 eV, where the bands have none. That counts these bands alone."]}}, "run_times": {"this_calculation": ["Quantum ESPRESSO, r²SCAN ground state and orbital-projected bands (12 atoms): 5.8 min on 16 vCPUs (AMD EPYC)."]}}